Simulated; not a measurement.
{"material": "amorphous Ta₀.₆Hf₀.₄O₂.₃ on monolayer WS₂", "family": "amorphous insulators on monolayer channels", "design": {"channel": "WS2", "host": "Ta", "guest": "Hf", "share": 0.4, "nitrogen": 0}, "what": "one cell of amorphous Ta₀.₆Hf₀.₄O₂.₃", "formula": "Hf12Ta18O69", "method": "Quenched from the melt with the learned potential PET-MAD, which also gave the vibrations, and relaxed with its cell in r²SCAN (our DFT code). The gap with vibrations is from one snapshot, so its difference from the gap at rest is noisy. A gap is at Γ. It passes over one filled level for every 20 anions, and up to as many empty ones that are spread over fewer than ten atoms. The optical permittivity is from r²SCAN in VASP.", "check_against_measurements": {"summary": "This method failed its check, against 20 barriers for holes by photoemission on MoS₂ and WS₂ of one or more layers. A change of insulator was 1.31 eV off (root mean square), where 0.5 was allowed and predicting no change gives 1.28. The values were 1.0 eV off, and the worst, one each of TiO₂ and ZnO, 2.5 eV. Three changes of channel on silica were 0.95 eV off, against 0.57. Six conduction edges by internal photoemission were from 0.4 eV too low to 1.4 eV too high. These figures are from before hydrogen was tethered to the anions in the melt. The channel's gap, which the barrier for electrons subtracts, is unchecked, as are the density, the permittivity and the bonds.", "properties": {}}, "caveats": ["By our own rule, a cell is partly crystallised if its cations' strongest Bragg peak is over half a perfect crystal's. Glassy ones have 0.15 to 0.4 of it, and some lie between.", "The hybrid's gaps of these glasses can miss those of real films by about 2 eV either way. Silica's is 9.9 eV against a measured 8.9 (Afanas'ev and Stesmans, 2000)."], "quench_ps": 14.1, "partly_crystallised": false, "density_g_cm3": 7.136, "optical_permittivity_zz": 3.797, "gap_ev": {"r2scan": 4.016, "hse06": 5.103, "dielectric_dependent_pbe0": 5.999, "dielectric_dependent_pbe0_with_vibrations": 5.753}, "cations": {"Hf": {"anions_around": 6.0, "median_bond_angstrom": 2.083}, "Ta": {"anions_around": 5.611, "median_bond_angstrom": 1.963}}, "largest_force_left_ev_angstrom": 0.044, "structure_from_learned_potential": {"lattice_angstrom": [[11.512, 0.0, 0.0], [0.0, 11.512, 0.0], [0.0, 0.0, 11.512]], "sites_fractional": [["Hf", 0.1032, 0.3608, 0.6484], ["Hf", 0.0081, 0.9977, 0.2142], ["Hf", 0.0825, 0.6537, 0.6411], ["Ta", 0.4573, 0.8714, 0.7294], ["Ta", 0.2407, 0.0905, 0.0961], ["O", 0.7602, 0.27, 0.5679], ["O", 0.2929, 0.1389, 0.4268], ["Ta", 0.606, 0.9133, 0.3848], ["O", 0.7469, 0.9906, 0.9163], ["O", 0.0568, 0.496, 0.5309], ["O", 0.8773, 0.9215, 0.1225], ["O", 0.4817, 0.4971, 0.1707], ["O", 0.5446, 0.056, 0.4424], ["Hf", 0.6833, 0.251, 0.2001], ["O", 0.8511, 0.128, 0.7714], ["O", 0.6193, 0.8765, 0.7526], ["O", 0.7186, 0.6241, 0.1793], ["O", 0.6527, 0.8077, 0.0268], ["O", 0.2917, 0.7873, 0.3567], ["O", 0.3778, 0.9133, 0.574], ["O", 0.9089, 0.0584, 0.5119], ["O", 0.3526, 0.3563, 0.369], ["Hf", 0.5077, 0.4365, 0.3309], ["O", 0.2306, 0.1013, 0.6746], ["Ta", 0.6121, 0.1915, 0.5228], ["O", 0.3979, 0.3243, 0.9], ["Ta", 0.2237, 0.258, 0.3246], ["Ta", 0.272, 0.4351, 0.8677], ["O", 0.9598, 0.8815, 0.3586], ["O", 0.5905, 0.542, 0.9592], ["O", 0.6578, 0.089, 0.6484], ["O", 0.1582, 0.4204, 0.2481], ["O", 0.3363, 0.9802, 0.1603], ["O", 0.1441, 0.5125, 0.7445], ["O", 0.2875, 0.4415, 0.0438], ["Ta", 0.8129, 0.5058, 0.2358], ["Ta", 0.8953, 0.9014, 0.511], ["O", 0.8532, 0.8987, 0.6807], ["O", 0.4617, 0.7266, 0.6449], ["O", 0.2977, 0.1185, 0.9463], ["Ta", 0.843, 0.2742, 0.7138], ["O", 0.3684, 0.8141, 0.8482], ["O", 0.6923, 0.1002, 0.1223], ["O", 0.2159, 0.7019, 0.5356], ["Ta", 0.2642, 0.0262, 0.5395], ["Ta", 0.3989, 0.3838, 0.5717], ["Ta", 0.1209, 0.7874, 0.3938], ["O", 0.0835, 0.2963, 0.4052], ["Ta", 0.7425, 0.9891, 0.754], ["O", 0.9421, 0.6242, 0.744], ["O", 0.7378, 0.8749, 0.471], ["Hf", 0.7018, 0.4164, 0.9583], ["O", 0.8875, 0.5738, 0.3645], ["O", 0.4322, 0.5364, 0.4723], ["O", 0.9714, 0.2629, 0.5934], ["O", 0.8486, 0.5167, 0.9482], ["O", 0.1514, 0.1236, 0.2521], ["Ta", 0.2205, 0.7373, 0.8953], ["Ta", 0.138, 0.5158, 0.1038], ["O", 0.786, 0.3736, 0.1176], ["O", 0.3023, 0.2421, 0.1602], ["O", 0.3773, 0.4531, 0.7126], ["O", 0.8992, 0.3693, 0.3316], ["O", 0.9613, 0.378, 0.7771], ["O", 0.6809, 0.4291, 0.3066], ["Hf", 0.4336, 0.3472, 0.0859], ["O", 0.1299, 0.8646, 0.2438], ["Ta", 0.728, 0.9458, 0.0761], ["O", 0.2069, 0.299, 0.783], ["O", 0.9806, 0.5187, 0.1692], ["O", 0.1414, 0.7697, 0.7592], ["O", 0.7251, 0.3455, 0.802], ["O", 0.2475, 0.336, 0.5581], ["O", 0.0908, 0.0388, 0.0636], ["O", 0.4569, 0.2334, 0.6341], ["O", 0.2153, 0.838, 0.0178], ["O", 0.4456, 0.7408, 0.1453], ["O", 0.3066, 0.5969, 0.8875], ["Ta", 0.0315, 0.4758, 0.3637], ["Hf", 0.8946, 0.2168, 0.4249], ["Hf", 0.3488, 0.1758, 0.7912], ["O", 0.6495, 0.9117, 0.2347], ["O", 0.5177, 0.2808, 0.2387], ["O", 0.9165, 0.125, 0.2832], ["O", 0.0968, 0.634, 0.3481], ["O", 0.9987, 0.766, 0.5343], ["O", 0.1068, 0.4298, 0.9517], ["O", 0.44, 0.0324, 0.767], ["Hf", 0.5797, 0.6623, 0.0824], ["Hf", 0.2939, 0.8071, 0.1744], ["O", 0.08, 0.6398, 0.9586], ["Hf", 0.3865, 0.7061, 0.4955], ["O", 0.5953, 0.299, 0.0348], ["Ta", 0.9841, 0.5301, 0.8677], ["O", 0.5527, 0.3448, 0.4863], ["O", 0.1397, 0.9399, 0.4918], ["O", 0.2182, 0.6438, 0.1454], ["O", 0.5175, 0.7845, 0.4028], ["O", 0.7111, 0.1933, 0.378]]}, "structure_after_r2scan": {"lattice_angstrom": [[11.672, 0.028, 0.055], [0.028, 11.239, -0.144], [0.055, -0.144, 11.538]], "sites_fractional": [["Hf", 0.1105, 0.3591, 0.6315], ["Hf", 0.0049, 0.9924, 0.2141], ["Hf", 0.0895, 0.6607, 0.6475], ["Ta", 0.4539, 0.8656, 0.7323], ["Ta", 0.2312, 0.07, 0.0854], ["O", 0.7526, 0.2708, 0.5739], ["O", 0.306, 0.1524, 0.4149], ["Ta", 0.6029, 0.9103, 0.3829], ["O", 0.7633, 0.9774, 0.9176], ["O", 0.0551, 0.5036, 0.5363], ["O", 0.8784, 0.904, 0.1286], ["O", 0.4946, 0.5002, 0.1727], ["O", 0.5331, 0.0499, 0.4559], ["Hf", 0.6786, 0.2501, 0.1959], ["O", 0.8558, 0.1196, 0.7636], ["O", 0.6118, 0.8781, 0.7657], ["O", 0.7187, 0.6219, 0.1884], ["O", 0.6545, 0.8005, 0.03], ["O", 0.2922, 0.7855, 0.3549], ["O", 0.3772, 0.9006, 0.5701], ["O", 0.8961, 0.0514, 0.517], ["O", 0.3455, 0.3755, 0.3151], ["Hf", 0.5071, 0.4347, 0.3332], ["O", 0.2344, 0.118, 0.6534], ["Ta", 0.605, 0.1869, 0.5346], ["O", 0.3904, 0.3162, 0.9094], ["Ta", 0.2274, 0.2592, 0.3105], ["Ta", 0.2725, 0.4397, 0.8736], ["O", 0.9627, 0.8738, 0.3622], ["O", 0.5989, 0.5429, 0.9561], ["O", 0.6572, 0.083, 0.654], ["O", 0.1409, 0.4129, 0.2369], ["O", 0.3376, 0.9845, 0.1722], ["O", 0.148, 0.5148, 0.7421], ["O", 0.2853, 0.4458, 0.0504], ["Ta", 0.8138, 0.5032, 0.241], ["Ta", 0.8863, 0.8917, 0.5099], ["O", 0.8418, 0.8806, 0.6771], ["O", 0.4641, 0.7182, 0.646], ["O", 0.2821, 0.1012, 0.9341], ["Ta", 0.85, 0.2699, 0.7102], ["O", 0.3613, 0.8186, 0.8504], ["O", 0.6996, 0.0977, 0.1153], ["O", 0.2177, 0.7026, 0.5349], ["Ta", 0.2829, 0.0333, 0.5261], ["Ta", 0.4182, 0.4038, 0.5973], ["Ta", 0.1223, 0.7905, 0.3959], ["O", 0.1136, 0.3177, 0.4224], ["Ta", 0.7429, 0.9809, 0.7579], ["O", 0.9455, 0.6299, 0.742], ["O", 0.7331, 0.8634, 0.4627], ["Hf", 0.7062, 0.4126, 0.9607], ["O", 0.8855, 0.5687, 0.3739], ["O", 0.4365, 0.5364, 0.479], ["O", 0.9689, 0.264, 0.5806], ["O", 0.852, 0.5132, 0.9427], ["O", 0.1465, 0.1223, 0.2479], ["Ta", 0.2101, 0.7502, 0.9078], ["Ta", 0.1295, 0.5192, 0.1039], ["O", 0.7881, 0.3703, 0.1175], ["O", 0.2964, 0.2274, 0.1412], ["O", 0.3923, 0.4681, 0.7422], ["O", 0.9096, 0.3582, 0.3358], ["O", 0.9712, 0.3756, 0.7676], ["O", 0.6832, 0.4194, 0.3084], ["Hf", 0.427, 0.3442, 0.0937], ["O", 0.1306, 0.8654, 0.2456], ["Ta", 0.7348, 0.9367, 0.077], ["O", 0.2113, 0.3059, 0.7767], ["O", 0.9729, 0.5247, 0.1678], ["O", 0.1439, 0.7816, 0.7673], ["O", 0.7349, 0.3384, 0.8058], ["O", 0.2741, 0.3651, 0.5614], ["O", 0.0741, 0.0411, 0.0626], ["O", 0.4692, 0.2439, 0.6497], ["O", 0.2189, 0.8687, 0.0242], ["O", 0.4407, 0.7394, 0.1305], ["O", 0.2939, 0.6069, 0.8996], ["Ta", 0.0327, 0.4735, 0.3688], ["Hf", 0.8723, 0.2099, 0.4278], ["Hf", 0.341, 0.1755, 0.7932], ["O", 0.6465, 0.9179, 0.2342], ["O", 0.5161, 0.2731, 0.2397], ["O", 0.9086, 0.1156, 0.2892], ["O", 0.0971, 0.6321, 0.3469], ["O", 0.0096, 0.7762, 0.5401], ["O", 0.1079, 0.436, 0.9512], ["O", 0.4306, 0.033, 0.7489], ["Hf", 0.5799, 0.654, 0.0886], ["Hf", 0.2981, 0.811, 0.1794], ["O", 0.0701, 0.6524, 0.955], ["Hf", 0.386, 0.7135, 0.4962], ["O", 0.5921, 0.3011, 0.0385], ["Ta", 0.9848, 0.5321, 0.8617], ["O", 0.5438, 0.3397, 0.4835], ["O", 0.1568, 0.9527, 0.4798], ["O", 0.2068, 0.6563, 0.134], ["O", 0.5152, 0.7777, 0.3917], ["O", 0.7012, 0.1819, 0.3839]]}, "run_times": ["r²SCAN and HSE06 on the channel in our DFT code, 2 runs (3 to 12 atoms): 22 to 28 s each on 16 vCPUs (AMD EPYC, Intel Xeon).", "melt, quench and vibrations of the glass with PET-MAD, 6 runs (99 atoms): 2,014 to 2,420 s each on 4 vCPUs (AMD EPYC).", "r²SCAN relaxation of the glass in our DFT code, 6 runs (99 atoms): 110 to 450 s each on 16 vCPUs (AMD EPYC, Intel Xeon).", "levels of the glass in our DFT code, once with HSE06 and twice with dielectric-dependent PBE0, 6 runs (99 atoms): 310 to 580 s each on 16 vCPUs (AMD EPYC, Intel Xeon).", "melt and quench of the film with PET-MAD, 16 runs (121 atoms): 1,759 to 2,041 s each on 4 vCPUs (AMD EPYC).", "relaxation of the sheet on the film with PET-MAD and D3, 16 runs (157 atoms): 430 to 992 s each on 4 vCPUs (AMD EPYC).", "r²SCAN+rVV10 relaxation of the stack in our DFT code, 16 runs (157 atoms): 80 to 158 s each on 16 vCPUs (AMD EPYC, Intel Xeon)."]}